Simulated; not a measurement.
{"formula": "Na3Pd3Cd2", "space_group": "P-62m", "property": "electric field gradients and quadrupole couplings", "method": {"name": "r²SCAN", "program": "our DFT code", "known_error": "In our tests on 74 crystals, 83 quadrupole couplings of various elements lay typically 10% from the measured ones, and within 25% four times in five, though small ones can be far off."}, "notes": ["The gradients are for atoms at rest. Vzz is the tensor's principal value of largest size. A coupling is the size of eQVzz/h, for the isotope's tabulated quadrupole moment Q (Stone, IAEA, INDC(NDS)-0833, 2021).", "The gradient at Pd is what is left of large parts that cancel. In our repeats of gradients over 0.3 × 10²¹ V/m² that passed our other checks, our DFT code's and VASP's sizes differed by over a quarter at 3 of 36 sites of Pd and 12 of 55 of Pt."], "caution": "Some of these results are doubtful; see the notes after them.", "values": {"sites": {"Na": {"Vzz_1e21_V_per_m2": -1.42, "asymmetry": 0.68, "Vzz_axis": "at right angles to c", "isotope": "23Na", "quadrupole_coupling_size_MHz": 3.57, "highest_NQR_line_MHz": 1.92}, "Pd": {"Vzz_1e21_V_per_m2": -7.44, "asymmetry": 0.49, "isotope": "105Pd", "quadrupole_coupling_size_MHz": 119, "highest_NQR_line_MHz": 34.1}, "Cd": {"Vzz_1e21_V_per_m2": 1.43, "asymmetry": 0.0}}}, "structure": {"cell": {"a": 7.822, "c": 2.943}, "sites": [["Na", "3f", 0.2464, 0, 0], ["Pd", "3g", 0.6001, 0, 0.5], ["Cd", "2c", "1/3", "2/3", 0]], "relaxed_in": "r²SCAN", "starting_structure": "a calculated one from the Alexandria database"}, "ground_state": {"method": "r²SCAN", "program": "our DFT code", "energy_above_hull_meV_per_atom": 19, "magnetic_order": "none"}, "notes_on_the_results": {"notes": ["At Pd and Cd, a coarser mesh of k-points may change the gradient by up to a quarter, or by 0.04 × 10²¹ V/m² where it is small."]}, "run_times": {"this_property": ["Our DFT code, r²SCAN single point with electric field gradients (8 atoms, 3,388 k-points): 32 s on 16 vCPUs (Intel Xeon).", "Our DFT code, r²SCAN single point with electric field gradients (8 atoms, 1,408 k-points): 19 s on 4 vCPUs (AMD EPYC).", "Together these used 9.8 vCPU-minutes."]}}